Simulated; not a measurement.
{"formula": "Ni2TiIn", "space_group": "Fm-3m", "property": "surface energy and work function", "of": {"face": "(1 1 0)", "termination": "Ni2TiIn, with Ni2TiIn at 2.14 Å beneath it as cut"}, "method": {"name": "r²SCAN on a slab", "program": "dft", "known_error": "In our r²SCAN tests, work functions were 0.2 eV too low on average and up to 0.7 (37 faces of 16 crystals), and five elements' mean surface energies within 21% of measurement; compounds' are untested."}, "notes": ["The slab has no spin, so any moment that Ni would take up at the face is left out.", "The surface stress is rough: in our test on one face of a metal, it went from 0.8 to 1.9 N/m with the mesh and the thickness.", "The cut breaks 15.4 Ni–In (2.63 Å), 15.4 Ni–Ni (3.03 Å), 15.4 Ni–Ti (2.63 Å) and 15.4 Ti–In (3.03 Å) bonds per nm², for the two new faces together.", "The slab is bare and stoichiometric. A learned potential (PET-OMat) chose its cut and starting positions, from which r²SCAN relaxed it. A reconstruction may have been missed, and no other thickness was tried."], "caution": "The crystal's structure or ground state is in some doubt; see the notes after the results.", "structure": {"cell": {"a": 6.067}, "sites": [["Ni", "8c", 0.25, 0.25, 0.25], ["Ti", "4a", 0, 0, 0], ["In", "4b", 0.5, 0.5, 0.5]], "relaxed_in": "r²SCAN", "starting_structure": "a calculated one from the Materials Project", "slab": {"atoms": 28, "thickness_A": 15.0, "surface_cell": {"a": 4.29, "b": 6.07, "gamma": 90.0}}}, "values": {"surface_energy_J_per_m2": 1.65, "work_function_eV": 4.4, "tensile_surface_stress_averaged_over_directions_N_per_m": 2.8, "outer_atoms_move_out_from_slab_middle_A": {"Ni": -0.18, "Ti": -0.08, "In": 0.24}}, "ground_state": {"method": "r²SCAN", "program": "dft", "energy_above_hull_meV_per_atom": 22, "magnetic_order": "none"}, "notes_on_the_results": {"notes": ["The remaining notes are on the crystal's structure and ground state.", "Learned potentials relaxed some other structures of this formula and put them higher, and DFT didn't calculate them, so one may still be lower."]}, "run_times": {"this_property": ["The learned potential PET-OMat, first guess at the structure, which DFT may not use (4 atoms): 9 s on 4 vCPUs (Intel Xeon).", "The learned potential PET-OMat, screening and relaxations of candidate slabs, 3 runs (at most 112 atoms): from 23 s (1 face) to 74 s (8 faces) on 16 vCPUs (Intel Xeon), summing to 2.1 min.", "r²SCAN relaxation in a fixed cell, 6 runs (cell with vacuum): from 17 s (16 atoms, 81 k-points, 4 steps) to 80 s (40 atoms, 36 k-points, 5 steps) on 16 vCPUs (AMD EPYC), summing to 4.4 min.", "r²SCAN single point, 6 runs: from 28 s (20 atoms, 169 k-points, cell with vacuum) to 93 s (32 atoms, 104 k-points, cell with vacuum) on 16 vCPUs (AMD EPYC), summing to 5.2 min.", "r²SCAN single point, 5 runs: from 40 s (4 atoms, 3,211 k-points) to 76 s (4 atoms, 3,627 k-points) on 4 vCPUs (AMD EPYC), summing to 4.8 min.", "Together these used 3.5 vCPU-hours.", "These runs were for 6 cuts of its faces together."]}}